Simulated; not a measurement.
{"formula": "K2AgAs", "space_group": "Cmcm", "property": "dielectric response", "method": {"name": "r²SCAN perturbation theory for the field, and r²SCAN+rVV10 finite displacements for the vibrations, at 0 K", "program": "dft", "known_error": "In our tests against measurements, in r²SCAN, electronic permittivities over 5, in transition metals' compounds, were typically 16% too high (12 crystals), and static ones under 20 in those compounds were 13% off (10, mostly measured at room temperature)."}, "notes": ["In our tests on crystals that have gaps under 1.5 eV and no Pb or Bi, the electronic permittivity was up to 40% off.", "The indices and the reflectance, at normal incidence, hold well below the gap and above the vibrations, and the polarisability is by Clausius and Mossotti's relation. A single permittivity is a mean over directions, and the single index and the reflectance follow from the mean electronic permittivity. The principal indices are listed lowest first, and the birefringence is their spread.", "Tensors have x along a and y in the plane of a and b, and a Born tensor is that of the atom at its site's listed position, with a row for each direction of the field.", "The listed frequencies are harmonic, at Γ and transverse, with each degenerate set given once. Stability away from Γ wasn't calculated.", "The remaining notes are on the crystal's structure and ground state.", "The gap in r²SCAN+rVV10 is typically 20 to 30% too narrow, by our tests."], "structure": {"cell": {"a": 9.894, "b": 7.873, "c": 5.949}, "sites": [["K", "8g", 0.1713, 0.3577, 0.25], ["Ag", "4a", 0, 0, 0], ["As", "4c", 0, 0.7391, 0.25]], "relaxed_in": "r²SCAN+rVV10", "starting_structure": "a measured one from the Crystallography Open Database"}, "values": {"static_permittivity": 10.3, "electronic_permittivity": 6.26, "ionic_permittivity": 4.0, "refractive_index": 2.5, "principal_refractive_indices": [2.185, 2.533, 2.756], "birefringence": 0.571, "reflectance_below_the_gap": 0.184, "electronic_polarisability_Å3_per_formula_unit": 17.6, "static_permittivity_tensor": [[7.52, 0, 0], [0, 11.6, 0], [0, 0, 11.7]], "electronic_permittivity_tensor": [[4.77, 0, 0], [0, 6.42, 0], [0, 0, 7.6]], "born_charges_e": [{"site": "K", "mean": 1.06, "tensor": [[1.11, 0.09, 0], [0.23, 1.11, 0], [0, 0, 0.97]]}, {"site": "Ag", "mean": 0.17, "tensor": [[-0.64, 0, 0], [0, 0.57, -0.66], [0, -1.35, 0.57]]}, {"site": "As", "mean": -2.29, "tensor": [[-1.59, 0, 0], [0, -2.78, 0], [0, 0, -2.51]]}], "infrared_active_frequencies_cm-1": [76, 79, 87, 95, 96, 114, 131, 136, 189, 228], "permittivity_that_each_adds": [0.05, 0.1, 0.91, 1.47, 0.03, 0.24, 0.02, 0.58, 0.4, 0.21], "other_optical_frequencies_cm-1": [67, 72, 93, 98, 98, 99, 126, 128, 144, 151, 186], "highest_polar_longitudinal_frequency_cm-1": 241}, "ground_state": {"method": "r²SCAN+rVV10", "program": "dft", "energy_above_hull_meV_per_atom": 0, "magnetic_order": "none"}, "notes_on_the_results": {"notes": ["Of the 4.00 that the ions add to the mean permittivity, 1.47 comes from the vibration at 95 cm⁻¹ (kinetic energy 59% K, 21% As and 20% Ag), 0.91 from that at 87 cm⁻¹ (58% K, 25% Ag and 17% As) and 0.58 from that at 136 cm⁻¹ (51% As and 49% K). The lowest vibration that adds 0.1 or more is at 79 cm⁻¹ (53% Ag, 27% K and 19% As), and adds 0.10. The polar vibrations' mean frequency, weighted by what each adds and taken over inverse squares, is 104 cm⁻¹.", "The lowest optical vibration's kinetic energy is 100% Ag, and the highest one's 52% Ag and 46% As.", "The structure's symmetry forbids piezoelectricity.", "The remaining notes are on the crystal's structure and ground state.", "The crystal's relaxation began in space group C222_1 with 8 atoms in the primitive cell, and ended within 0.03 Å of the higher symmetry of space group Cmcm."]}, "run_times": {"this_property": ["r²SCAN+rVV10 finite-difference Γ-point phonons with their ground state (8 atoms, 72 k-points): 39 s on 16 vCPUs (AMD EPYC).", "r²SCAN DFPT permittivity and Born charges with their ground state (8 atoms, 72 k-points, 480-point k-mesh for the density and further k-points of its own for the field's response): 56 s on 16 vCPUs (AMD EPYC).", "Together these used 25 vCPU-minutes."]}}